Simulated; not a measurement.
{"formula": "Cs4CaSn3Cl12", "space_group": "Im-3m", "property": "spin–orbit splittings at the band edges", "method": {"name": "r²SCAN with spin–orbit coupling", "program": "dft", "known_error": "In our tests on 11 semiconductors with no atom heavier than tellurium, r²SCAN's split-off energies were typically 5% under the measured ones (in Carrier and Wei, arXiv:cond-mat/0403409), while its gaps are usually too narrow, and its spin splittings have had only one test against measurement (Sakano et al., arXiv:1205.3005)."}, "notes": ["The bands, and so the gap, were made self-consistent with spin–orbit coupling, with no atom moved.", "The crystal has an inversion, which with time reversal keeps every level twofold, so no band's spins are split.", "The remaining notes are on the crystal's structure and ground state.", "The gap of a halide in r²SCAN+rVV10 is typically 25 to 35% too narrow, by our tests.", "With spin–orbit coupling a gap in r²SCAN+rVV10 is usually too narrow, so it needn't be nearer the real one than the gap without."], "structure": {"cell": {"a": 10.986}, "sites": [["Cs", "8c", 0.25, 0.25, 0.25], ["Ca", "2a", 0, 0, 0], ["Sn", "6b", 0, 0.5, 0.5], ["Cl", "12d", 0.25, 0, 0.5], ["Cl", "12e", 0.2454, 0, 0]], "relaxed_in": "r²SCAN+rVV10", "starting_structure": "a calculated one from the Alexandria database"}, "values": {"r²SCAN_gap_without_the_coupling_eV": 1.99, "r²SCAN_gap_with_the_coupling_eV": 1.69, "valence_top_at": "H", "conduction_bottom_at": "H", "valence_spin_splitting_meV": 0, "valence_spin_splitting_coefficient_α_eV_Å": 0, "conduction_split_off_energy_eV": 0.42, "conduction_spin_splitting_meV": 0, "conduction_spin_splitting_coefficient_α_eV_Å": 0}, "ground_state": {"method": "r²SCAN+rVV10", "program": "dft", "energy_above_hull_meV_per_atom": 30, "magnetic_order": "none"}, "notes_on_the_results": {"notes": ["Without the coupling, the conduction edge at H is a threefold level. With it, the edge there is twofold, counting spins, and a fourfold level lies 423 meV higher, which is the split-off energy.", "Without the coupling, the valence edge isn't a threefold level that lies clear of the other bands, so it gets no split-off energy."]}, "run_times": {"this_property": ["r²SCAN single point, 2 runs (20 atoms): 13 s (3×3×3 k-mesh) and 23 s (4×4×4 k-mesh) on 4 vCPUs (Intel Xeon).", "r²SCAN single point with band energies (20 atoms, 3×3×3 k-mesh, bands at 22 k-points): 11 s on 16 vCPUs (Intel Xeon).", "r²SCAN single point with band energies (20 atoms, 3×3×3 k-mesh, bands at 11 k-points): 29 s on 4 vCPUs (Intel Xeon).", "r²SCAN+SOC single point with band energies (20 atoms, 3×3×3 k-mesh, with a search for the band edges over many further k-points): 32 s on 16 vCPUs (Intel Xeon).", "Together these used 16 vCPU-minutes."]}}